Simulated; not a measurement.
{"formula": "Ti2ZnAl3", "space_group": "Cmmm", "property": "Bader charges", "method": {"name": "r²SCAN, with Bader's analysis of the density", "program": "our DFT code", "known_error": "In our tests on over 100 crystals, our DFT code's and VASP's mean charges of an element differed by 0.01 e in the median, and by about 0.3 e at most, in perchlorates, where our DFT code's match a calculation with all the electrons."}, "notes": ["Sites are numbered by element in the order of the structure's list, and are given only where an element's atoms differ by 0.05 e or more.", "A Bader charge is not an oxidation state: in a salt it's usually smaller, and in an alloy it also counts how the atoms share the space.", "Our own script averages the atoms' charges, and gives any maximum of the density on a bond between two like atoms of a non-metal or metalloid to those atoms.", "Electrons between the atoms, as in an electride, count as an atom's unless the density has a maximum there."], "structure": {"cell": {"a": 3.898, "b": 12.113, "c": 3.931}, "sites": [["Ti", "4i", 0, 0.3408, 0], ["Zn", "2a", 0, 0, 0], ["Al", "2c", 0.5, 0, 0.5], ["Al", "4j", 0, 0.171, 0.5]], "relaxed_in": "r²SCAN", "starting_structure": "a calculated one, made by putting other elements into a structure from the Materials Project or the Crystallography Open Database and relaxing it with the learned potential PET-OMat"}, "values": {"mean_charges_e": {"Ti": 0.93, "Zn": -0.91, "Al": -0.32}, "charges_of_unlike_sites_e": {"Al1": -0.21, "Al2": -0.37}, "mean_basin_volumes_Å3": {"Ti": 12.2, "Zn": 18.0, "Al": 16.8}}, "ground_state": {"method": "r²SCAN", "program": "our DFT code", "energy_above_hull_meV_per_atom": 0, "magnetic_order": "none"}, "run_times": {"this_property": ["Our DFT code, r²SCAN single point with Bader charges (6 atoms, 972 k-points): 18 s on 4 vCPUs (AMD EPYC)."]}}